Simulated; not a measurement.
{"title": "A matched pair for the selective deposition of Mo: MoOF₄, with no inhibitor, on oxidised Cu and on SiO₂", "precursor": "MoOF₄ [tetrafluorooxomolybdenum]", "co-reactant": "H₂ [hydrogen]", "series": ["Selective deposition: MoOF₄ [tetrafluorooxomolybdenum], with no inhibitor, on two surfaces. The first is each member in turn, and the second is amorphous SiO₂ with 4.1 OH per nm²", "Selective deposition: each precursor, with no inhibitor, on two surfaces. The first is Cu₂O(100) with 5.6 bridging OH per nm² (a model of copper's native oxide), and the second is amorphous SiO₂ with 4.1 OH per nm²"], "method": "Plane-wave PAW DFT, on periodic slabs. Learned potentials quenched any glass and proposed the poses and paths, and r²SCAN+rVV10 refined the lowest, so it gives the structures, bond lengths and charges. The other functionals' energies are single points on those structures, with hybrids only where the slab has a gap. A lower pose or path may exist, and only a few sorts of first reaction were searched.", "known_errors": "Such calculations failed our test of whether they predict a measured selectivity. A kinetic rule, which we fixed beforehand, turned their energies into a call of growth on one surface, on the other, or with no selectivity. It was right for 22 of 50 published cases (44%), where always saying “no selectivity” is right for 25. Of the 25 selective cases it got 6 and had 3 backwards, and it called 9 of the other 25 selective. Where all the functionals agreed it was right for 19 of 38. On 24 further cases it got 11, as does that same guess. This tests the slabs, the energies and that rule together, and says nothing of any one energy's accuracy. The simpler comparisons of rates that are given here weren't tested themselves, and neither they nor the methods' agreement should be read as a forecast of whether or where a film grows. Each surface is one small, ideal patch, which is taken to stay as it is. A rate is that of the most reactive site that was found, however scarce, so a face with few such sites can seem as reactive as one with many. Steps, grain boundaries, dirt, later reactions, the precursor's decomposition in the gas and the growth of nuclei are left out, so a ratio of first steps' rates isn't a film's selectivity. This method's transition states missed our check against measurements: r²SCAN+rVV10 put 18 of 19, mostly of small molecules on silicon and metals, lower against the gas than experiments do, and was off by 0.38 eV on average (76% of their mean size, or 3.7 decades in a rate at 250 °C), and rev-vdW-DF2 by 0.30 eV (59%). A second check judged r²SCAN+rVV10's mean errors by pass marks that we fixed beforehand. Its measurements are mostly of small molecules, and its desorptions mostly of weakly bound ones, near 200 K. The 55 free-energy barriers to desorption from metals were 22% off, mostly too high, which passes, but is no better than guessing one value for all (rev-vdW-DF2 was 30% off, mostly too low, and misses). Without Au and Ag r²SCAN+rVV10's error is 32%, which would miss. The 31 on bare oxides and graphite were 18% off, which passes (rev-vdW-DF2 was 29% off, and misses). The 20 prefactors of desorption were 1.5 decades off, mostly too high, which only just passes, but is no better than guessing one value for all. The 16 free-energy barriers to a first reaction on metals were 26% off, mostly too low, which misses (rev-vdW-DF2 was 26% off, mostly too low, and misses). The 14 free-energy barriers to a layer's decomposition on metals were 51% off, mostly too high, which misses, and is no better than guessing one value for all (rev-vdW-DF2 was 50% off, and misses). The worst was four times too high, in a perfect layer that left its fragments no free site, and 3 more layers gave no value. The 10 chances that a precursor reacts at a collision were 4.2 decades off, too high in 8, which misses, and is no better than guessing one value for all (rev-vdW-DF2 was 4.0 decades off, too high in 8, and misses). About half of those references are our estimates from the dose that saturates a face, whereas the calculation is for its best site. The 12 chances that H₂ or CH₄ reacts at a collision with a metal were 1.6 decades off, too high in 12, which passes (rev-vdW-DF2 was 1.0 decades off, too high in 10, and passes). The 43 full layers' densities were 27% off, which misses. On metals the outcome was right for 42 of 43 molecules that react on heating, and 18 of 27 that leave whole, which misses. Another 5 of its slowest cases hadn't ended. No rate was checked for a precursor of Mo, Ru or Hf, on a native oxide, or for any precursor on a layer. The SiO₂ slab isn't in its lowest form. The values here count from the slab as it was prepared, unless they say otherwise.", "definitions": "Energies are electronic ones, in eV, with no zero-point term. A binding energy, a top and a reaction energy count from the surface and the molecule apart, and are negative where they lie lower. A reaction's top is its highest saddle, or what stands in for one, and its products may lie higher still. Its barrier is that top above the whole molecule's bound state, as it's given. No barrier was searched between that state and the gas or a path's start, so the desorption barrier is taken as the binding's size. A reaction's values are those of the site where its path was followed, and its product may lie lower at another. A table of the fastest reaction's rates takes each method's own fastest at each temperature. A star marks what is bound to the surface, and ·H a molecule or ligand that has taken up a hydrogen.", "rates": {"about": "Rates are by transition-state theory, from each named method's energies on r²SCAN+rVV10's structures, with a value for each temperature. The spread is the range of the methods' logarithms. rev-vdW-DF2 and optB88-vdW are close kin, so their agreement shows little. Gases are ideal, with their translation, rigid rotation, symmetry number and spin. Calculated vibrations are r²SCAN+rVV10's harmonic ones, of the whole molecule and of the surface's light atoms that it engages. A small imaginary one counts as real, and any under 50 cm⁻¹ is raised to that. Estimated vibrations come from a rule of ours, which turns a gas's rigid motions into soft vibrations and is fitted to calculated ones, so their prefactors are only typical ones. On 919 calculated states, most of them outside that fit, it misses the free energy's thermal part by 12% on average (about 13-fold in a rate at 280 °C), and by far more with bulky ligands, so it's shifted to match a like calculated state where there is one. Where H₂ meets a precursor's fragment, the estimate for a top or an added product is instead the median of the like calculated ones, which misses those by 7% on average. Every site is taken to cover 0.2 nm², to match the calculated one, to ignore its neighbours and to trap each molecule that strikes it while it's empty. Desorption follows from that by detailed balance. “At once” marks a constant over kT/h, about 10¹³ s⁻¹, where this theory fails and no spread is given. A reaction's rate is how fast an unreacted site is converted for good, if that were its only reaction. A product can fall back until its by-product leaves, or until a further step uses it up, which is assumed to take a second. Only the time that a site spends unreacted is counted, so a rate can exceed that step's. The rate includes the wait for a molecule, so it can't exceed the collisions, and methods that all reach that limit may still differ on the barrier. Tunnelling, other conformers and a weakly bound molecule's free gliding are left out, so the spread isn't the whole error. These are single steps on an ideal face, and not rates of growth.", "celsius": [250, 400, 550], "pressures_Pa": {"co-reactant": 100}}, "surfaces": {"oxidised Cu": {"is": "Cu₂O(100) with 5.6 bridging OH per nm² (a model of copper's native oxide)", "note": "A real native oxide is disordered, can have Cu(II) at its top, and has the metal beneath it. This slab has none of those, and no Cu that lacks a bond.", "slab's_band_edges_from_the_vacuum_eV": {"r²SCAN+rVV10": {"highest_filled": -4.15, "lowest_empty": -3.0}, "HSE06-D3(BJ)": {"highest_filled": -4.9, "lowest_empty": -2.5}}}, "SiO₂": {"is": "amorphous SiO₂ with 4.1 OH per nm²", "note": "This is one patch of 1.5 nm² of one glass, whose sites differ from each other and from other patches'. It has strained small rings, and hollows about 5 Å deep.", "slab's_band_edges_from_the_vacuum_eV": {"r²SCAN+rVV10": {"highest_filled": -8.15, "lowest_empty": -1.93}, "HSE06-D3(BJ)": {"highest_filled": -9.09, "lowest_empty": -1.75}}}}, "precursor_on_the_clean_surfaces": {"oxidised Cu": {"cell": "1.43 nm², 120 atoms before the gas, 1×1 k-points and 570 eV", "doubts": ["Some of these results are doubtful; see the notes after them."], "whole_molecule": {"held_by": "1 bond between its Mo and the face's O and 4 hydrogen bonds between its F and the face's H", "shortest_distances_Å": {"its Mo to the face's O": 2.48, "its F to the face's H": 1.83}, "its_most_stretched_bond": "Mo–F, by 6%", "bader_charge_of_the_bound_molecule_e": -0.77, "binding_energy_eV": {"r²SCAN+rVV10": -1.78, "rev-vdW-DF2": -1.31, "optB88-vdW": -1.52, "HSE06-D3(BJ)": -1.51, "spread": "0.47 eV (26%)"}, "vibrations": "calculated", "desorption": {"log10_prefactor_per_second_at_400_C": 16.9, "log10_rate_constant_per_second": {"r²SCAN+rVV10": [0.9, 4.5, 6.7], "rev-vdW-DF2": [5.5, 8.1, 9.7], "optB88-vdW": [3.4, 6.5, 8.3], "HSE06-D3(BJ)": [3.6, 6.6, 8.5], "spread": [4.6, 3.6, 3.0]}}}, "fastest_reaction_by_r²SCAN+rVV10_at_400_C": {"equation": "O–H* + MoOF₄ → O–MoOF₃* + HF", "doubts": ["Some of these results are doubtful; see the notes after them."], "sort": "exchange of its F with the face's O–H", "lengths_at_its_top_Å": {"O–H, parting": 1.46, "H–F, forming": 0.99, "Mo–O, forming": 2.07}, "reaction_energy_with_the_by_product_in_the_gas_eV": {"r²SCAN+rVV10": -0.96, "rev-vdW-DF2": -0.55, "optB88-vdW": -0.7, "HSE06-D3(BJ)": -0.79, "spread": "0.41 eV (43%)"}, "desorption_barrier_of_the_by_product_eV": {"r²SCAN+rVV10": 0.57, "rev-vdW-DF2": 0.35, "optB88-vdW": 0.41, "HSE06-D3(BJ)": 0.46, "spread": "0.22 eV (39%)"}, "vibrations": "calculated", "log10_prefactor_per_second_at_400_C": 13.0, "notes_on_the_results": {"doubts": ["Another proposed path, which might be lower, came to nothing in DFT."]}}, "other_reactions": [{"equation": "MoOF₄ → MoOF₃* + F*", "doubts": ["Some of these results are doubtful; see the notes after them."], "r²SCAN+rVV10": {"reaction_energy_eV": -1.08}, "notes_on_the_results": {"doubts": ["At 400 °C its product mostly falls back.", "Another proposed path, which might be lower, came to nothing in DFT."]}}, {"equation": "O–H* + MoOF₄ → O–MoF₄(OH)*", "doubts": ["Some of these results are doubtful; see the notes after them."], "r²SCAN+rVV10": {"reaction_energy_eV": -1.41}, "notes_on_the_results": {"doubts": ["At 400 °C its product mostly falls back.", "Its reaction energy is that of a lower form of the product, to which no way was calculated."]}}], "notes_on_the_results": {"doubts": ["In r²SCAN+rVV10 both the bound molecule and the face have gained spin, so an electron has probably moved between them, and the binding includes that.", "D3's coefficients for Mo switch near these structures, by a step of about 0.10 eV for each such atom, so HSE06-D3(BJ)'s values are less sure."]}}, "SiO₂": {"cell": "1.45 nm², 101 atoms before the gas, 1×1 k-points and 570 eV", "whole_molecule": {"held_by": "1 bond between its Mo and the face's O and 1 hydrogen bond between its F and the face's H", "shortest_distances_Å": {"its Mo to the face's O": 2.35, "its F to the face's H": 1.87}, "its_most_stretched_bond": "Mo–F, by 3%", "bader_charge_of_the_bound_molecule_e": -0.07, "binding_energy_eV": {"r²SCAN+rVV10": -1.06, "rev-vdW-DF2": -0.86, "optB88-vdW": -0.98, "HSE06-D3(BJ)": -0.99, "ωB97M-V": -1.02, "spread": "0.20 eV (19%)"}, "vibrations": "calculated", "desorption": {"log10_prefactor_per_second_at_400_C": 17.1, "log10_rate_constant_per_second": {"r²SCAN+rVV10": [8.1, 10.2, 11.4], "rev-vdW-DF2": [10.1, 11.7, 12.7], "optB88-vdW": [8.9, 10.7, 11.9], "HSE06-D3(BJ)": [8.8, 10.7, 11.8], "ωB97M-V": [8.5, 10.4, 11.6], "spread": [2.0, 1.5, 1.3]}}}, "fastest_reaction_by_r²SCAN+rVV10_at_400_C": {"equation": "O–H* + MoOF₄ → O–MoOF₃* + HF", "sort": "exchange of its F with the face's O–H", "lengths_at_its_top_Å": {"O–H, parting": 1.03, "H–F, forming": 1.41, "Mo–O, forming": 2.06}, "reaction_energy_with_the_by_product_in_the_gas_eV": {"r²SCAN+rVV10": -0.51, "rev-vdW-DF2": -0.34, "optB88-vdW": -0.46, "HSE06-D3(BJ)": -0.55, "ωB97M-V": -0.55, "spread": "0.21 eV (41%)"}, "desorption_barrier_of_the_by_product_eV": {"r²SCAN+rVV10": 0.29, "rev-vdW-DF2": 0.25, "optB88-vdW": 0.25, "HSE06-D3(BJ)": 0.2, "ωB97M-V": 0.18, "spread": "0.11 eV (38%)"}, "vibrations": "calculated", "log10_prefactor_per_second_at_400_C": 12.5}, "other_reactions": [{"equation": "O–H* + MoOF₄ → O–MoF₄(OH)*", "r²SCAN+rVV10": {"reaction_energy_eV": -0.4}, "notes_on_the_results": {"doubts": ["At 400 °C its product mostly falls back."]}}, {"equation": "MoOF₄ → MoOF₃* + F*, opening one of the face's Si–O bonds", "r²SCAN+rVV10": {"reaction_energy_eV": -1.48}, "notes_on_the_results": {"doubts": ["At 400 °C its product mostly falls back."]}}]}}, "co_reactant_on_the_clean_surface": {"oxidised Cu": {"cell": "1.43 nm², 120 atoms before the gas, 1×1 k-points and 540 eV", "whole_molecule": {"held_by": "no bond or hydrogen bond, going by distances", "shortest_distances_Å": {"its H to the face's Cu": 3.04}, "bader_charge_of_the_bound_molecule_e": -0.01, "binding_energy_eV": {"r²SCAN+rVV10": -0.09, "rev-vdW-DF2": -0.07, "optB88-vdW": -0.09, "HSE06-D3(BJ)": -0.1, "spread": "0.03 eV"}, "vibrations": "calculated", "desorption": {"log10_prefactor_per_second_at_400_C": 12.0, "log10_rate_constant_per_second": {"r²SCAN+rVV10": [12.3, 12.2, 12.2], "rev-vdW-DF2": [12.4, 12.4, 12.3], "optB88-vdW": [12.2, 12.2, 12.2], "HSE06-D3(BJ)": [12.1, 12.1, 12.1], "spread": [0.3, 0.3, 0.2]}}}, "fastest_reaction_by_r²SCAN+rVV10_at_400_C": {"equation": "OH* + H₂ → H* + H₂O", "sort": "condensation of its H–H with the face's O–H group", "lengths_at_its_top_Å": {"H–H, parting": 0.88, "H–O, forming": 1.52, "Cu–H, forming": 1.6}, "barrier_eV": {"r²SCAN+rVV10": 1.02, "rev-vdW-DF2": 1.06, "optB88-vdW": 1.12, "HSE06-D3(BJ)": 1.07, "spread": "0.10 eV (10%)"}, "reaction_energy_with_the_by_product_in_the_gas_eV": {"r²SCAN+rVV10": 0.1, "rev-vdW-DF2": 0.08, "optB88-vdW": 0.18, "HSE06-D3(BJ)": 0.02, "spread": "0.16 eV (160%)"}, "desorption_barrier_of_the_by_product_eV": "The products lie under 0.1 eV higher apart than where the path ended, which may be a strained state.", "vibrations": "calculated", "log10_prefactor_per_second_at_400_C": 10.4}, "log10_rate_of_the_fastest_reaction_per_site_per_second": {"r²SCAN+rVV10": [-5.2, -3.1, -1.7], "rev-vdW-DF2": [-5.8, -3.5, -2.1], "optB88-vdW": [-6.1, -3.8, -2.3], "HSE06-D3(BJ)": [-5.5, -3.3, -2.0], "spread": [0.9, 0.7, 0.6]}, "other_reactions": [{"equation": "H₂ → H* + H*", "doubts": ["Some of these results are doubtful; see the notes after them."], "notes_on_the_results": {"doubts": ["At 400 °C its product mostly falls back.", "A stretch of its way has no located saddle, and a higher one may lie there.", "A path with a saddle 0.29 eV lower was passed over, for its poorer product or its other stages."]}}]}}, "co_reactant_on_what_the_precursor_leaves_at_250_C": {"oxidised Cu": {"cell": "1.43 nm², 124 atoms before the gas, 1×1 k-points and 570 eV", "whole_molecule": {"held_by": "no bond or hydrogen bond, going by distances", "shortest_distances_Å": {"its H to the face's Cu": 3.06}, "bader_charge_of_the_bound_molecule_e": 0.0, "binding_energy_eV": {"r²SCAN+rVV10": -0.1, "rev-vdW-DF2": -0.07, "optB88-vdW": -0.1, "HSE06-D3(BJ)": -0.11, "spread": "0.04 eV (40%)"}, "vibrations": "calculated", "desorption": {"log10_prefactor_per_second_at_400_C": 12.5, "log10_rate_constant_per_second": {"r²SCAN+rVV10": [12.6, 12.6, 12.6], "rev-vdW-DF2": [12.8, 12.8, 12.7], "optB88-vdW": [12.6, 12.6, 12.5], "HSE06-D3(BJ)": [12.5, 12.5, 12.5], "spread": [0.3, 0.3, 0.2]}}}, "fastest_reaction_by_r²SCAN+rVV10_at_400_C": {"equation": "MoOF₃* + H₂ → MoHOF₂* + HF", "sort": "transfer of its hydrogen to the fragment's F", "lengths_at_its_top_Å": {"H–H, parting": 0.99, "H–F, forming": 1.18, "Mo–H, forming": 1.88}, "barrier_eV": {"optB88-vdW": 1.15, "HSE06-D3(BJ)": 1.05}, "top_eV": {"r²SCAN+rVV10": 1.0, "rev-vdW-DF2": 1.03, "optB88-vdW": 1.05, "HSE06-D3(BJ)": 0.93, "spread": "0.12 eV (12%)"}, "reaction_energy_with_the_by_product_in_the_gas_eV": {"r²SCAN+rVV10": 1.4, "rev-vdW-DF2": 1.33, "optB88-vdW": 1.41, "HSE06-D3(BJ)": 1.16, "spread": "0.25 eV (18%)"}, "desorption_barrier_of_the_by_product_eV": {"r²SCAN+rVV10": 0.5, "rev-vdW-DF2": 0.44, "optB88-vdW": 0.49, "HSE06-D3(BJ)": 0.48, "spread": "0.06 eV (12%)"}, "vibrations": "calculated"}, "log10_rate_of_the_fastest_reaction_per_site_per_second": {"r²SCAN+rVV10": [-7.5, -4.7, -3.1], "rev-vdW-DF2": [-7.1, -4.6, -3.1], "optB88-vdW": [-7.7, -4.9, -3.3], "HSE06-D3(BJ)": [-6.0, -3.9, -2.5], "spread": [1.7, 1.0, 0.8]}, "other_reactions": [{"equation": "MoOF₃* + H₂ → MoHF₃(OH)*", "doubts": ["Some of these results are doubtful; see the notes after them."], "r²SCAN+rVV10": {"top_eV": 1.44, "reaction_energy_eV": 0.61}, "notes_on_the_results": {"doubts": ["At 400 °C its product mostly falls back.", "Its reaction energy is that of a lower form of the product, to which no way was calculated."]}}]}, "SiO₂": {"cell": "1.45 nm², 105 atoms before the gas, 1×1 k-points and 570 eV", "whole_molecule": {"held_by": "no bond or hydrogen bond, going by distances", "shortest_distances_Å": {"its H to the face's Si": 3.41}, "bader_charge_of_the_bound_molecule_e": 0.0, "binding_energy_eV": {"r²SCAN+rVV10": -0.09, "rev-vdW-DF2": -0.11, "optB88-vdW": -0.15, "HSE06-D3(BJ)": -0.12, "ωB97M-V": -0.11, "spread": "0.06 eV"}, "vibrations": "calculated", "desorption": {"log10_prefactor_per_second_at_400_C": 12.0, "log10_rate_constant_per_second": {"r²SCAN+rVV10": [12.2, 12.2, 12.1], "rev-vdW-DF2": [12.1, 12.1, 12.0], "optB88-vdW": [11.6, 11.7, 11.8], "HSE06-D3(BJ)": [11.9, 12.0, 12.0], "ωB97M-V": [12.0, 12.1, 12.0], "spread": [0.6, 0.3]}}}, "fastest_reaction_by_r²SCAN+rVV10_at_400_C": {"equation": "MoOF₃* + H₂ → MoHOF₂* + HF", "sort": "transfer of its hydrogen to the fragment's F", "lengths_at_its_top_Å": {"H–H, parting": 0.94, "H–F, forming": 1.21, "Mo–H, forming": 1.88}, "barrier_eV": {"r²SCAN+rVV10": 1.71, "rev-vdW-DF2": 1.74, "optB88-vdW": 1.83, "HSE06-D3(BJ)": 1.79, "ωB97M-V": 1.84, "spread": "0.13 eV (8%)"}, "top_eV": {"r²SCAN+rVV10": 1.61, "rev-vdW-DF2": 1.63, "optB88-vdW": 1.68, "HSE06-D3(BJ)": 1.67, "ωB97M-V": 1.73, "spread": "0.12 eV (7%)"}, "reaction_energy_with_the_by_product_in_the_gas_eV": {"r²SCAN+rVV10": 1.4, "rev-vdW-DF2": 1.32, "optB88-vdW": 1.38, "HSE06-D3(BJ)": 1.09, "ωB97M-V": 1.11, "spread": "0.31 eV (22%)"}, "desorption_barrier_of_the_by_product_eV": {"r²SCAN+rVV10": 0.21, "rev-vdW-DF2": 0.08, "optB88-vdW": 0.09, "HSE06-D3(BJ)": 0.02, "ωB97M-V": 0.12, "spread": "0.19 eV (90%)"}, "vibrations": "calculated", "log10_prefactor_per_second_at_400_C": 9.5}, "log10_rate_of_the_fastest_reaction_per_site_per_second": {"r²SCAN+rVV10": [-12.6, -9.1, -6.8], "rev-vdW-DF2": [-12.8, -9.2, -6.9], "optB88-vdW": [-13.3, -9.6, -7.2], "HSE06-D3(BJ)": [-13.2, -9.5, -7.2], "ωB97M-V": [-13.8, -9.9, -7.5], "spread": [1.2, 0.8, 0.7]}, "other_reactions": [{"equation": "MoOF₃* + H₂ → MoHF₃(OH)*", "r²SCAN+rVV10": {"top_eV": 2.19, "reaction_energy_eV": 1.19}, "notes_on_the_results": {"doubts": ["At 400 °C its product mostly falls back."]}}]}}, "comparison": {"about": "These are calculated steps on ideal slabs, and no forecast of whether or where a film grows, even where the methods agree. A rule that we built on such steps called 22 of 50 published cases of selective deposition rightly (44%), where always saying “no selectivity” gets 25. What follows comes from the same states as the rates above. The precursor's uptake is how often an empty site gains it for at least a second. Where the bound molecule stays that long, every collision is assumed to count, less any that a calculated saddle before that state turns back. Otherwise it's the collisions times the chance of its likeliest reaction that leaves its central atom there. It has a range where a product can fall back or carry that atom off, or where the whole molecule, if it ignored its neighbours, would fill most sites but leaves within a second, as the further step that uses that state up takes a second or no time. Where r²SCAN+rVV10 has a by-product leave within that second, its calculated exit is the further step, and gives no range.", "log10_of_the_precursor's_uptake_on_oxidised Cu_over_that_on_SiO₂": {"r²SCAN+rVV10": [0.0], "rev-vdW-DF2": [0.6, 1.0, 1.0], "optB88-vdW": [0.1, 0.8, 1.3], "HSE06-D3(BJ)": [0.2, 1.0, 1.6]}, "at_400_C": "By r²SCAN+rVV10, on oxidised Cu the precursor is taken up by reacting (O–H* + MoOF₄ → O–MoOF₃* + HF), at about 10^4 s⁻¹. On SiO₂ the precursor is taken up by reacting (O–H* + MoOF₄ → O–MoOF₃* + HF), at about 10^4 s⁻¹. Its calculated uptake is within tenfold on the two by r²SCAN+rVV10 and optB88-vdW, but at least tenfold faster on oxidised Cu by rev-vdW-DF2 and HSE06-D3(BJ). It's over 1 s⁻¹ on both by all 4 methods."}, "run_times": {"about": "Measured hours of all the calculations that this pair draws on, most of which other records share. A card is a GPU.", "programs": ["dft", "dft", "PET-MAD-S 1.6.0", "simple-dftd3 1.7"], "r²SCAN+rVV10": {"core_hours": 969.5}, "rev-vdW-DF2": {"core_hours": 29.1}, "optB88-vdW": {"core_hours": 41.42}, "HSE06-D3(BJ)": {"core_hours": 138.79, "card_hours": 0.13}, "ωB97M-V": {"core_hours": 12.84, "card_hours": 0.14}, "searches, and other runs": {"core_hours": 266.48, "card_hours": 0.24}}}